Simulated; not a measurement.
{"formula": "Y6C2NS3", "space_group": "C2/m", "property": "orbital make-up of the electronic states", "method": {"name": "r²SCAN, with Löwdin's projections of the states", "program": "our DFT code", "known_error": "In our tests on 61 crystals, our DFT code and VASP agreed within 0.05 eV on a centre and 1 point on a share nine times in ten, but another choice of orbitals often changes a share by 10 to 60% of itself, and typically moves a centre by 0.1 eV, or by 0.3 for an early metal's d and 0.7 for a metal's p."}, "notes": ["Our DFT code projects the states on free atoms' orbitals, made orthogonal by Löwdin's method, and our own script averages over energy, so counts and shares are approximate.", "A shell's centre is the mean energy of the middle 80% of its filled states, over all its element's atoms, and its marks are the means around their 10% and 90% points. Its count includes its share of the bonds, so a formally empty shell has one too.", "What a shell has below the lowest energy that is counted, as in the 2s bands of N, O and F, is left out, so its count can be short.", "Energies are from the Fermi level, and states are counted down to −12 eV. A shell may have gaps between its marks, so its centre is a mean and needn't be a level. Weight in a distant band can pull a mark far out, and the centre too.", "Densities of states are of both spins, and are converged to about 5%, except beside narrow peaks and in dips. Those at the Fermi level are averaged over about 0.1 eV, so beside a steep edge they take in its tail.", "The rest of the states lies in shells that aren't named, such as most elements' outer s, or in no orbital, as between the atoms. Most metals' empty p shells aren't projected on, so their neighbours' counts and shares take in part of that weight.", "The d shell of Y is wide enough to take in part of the neighbours' states, so its weight in the filled states and at the Fermi level can be too high."], "structure": {"cell": {"a": 16.493, "b": 3.69, "c": 7.602, "beta": 105.81}, "sites": [["Y", "4i", 0.1583, 0, 0.1044], ["Y", "4i", 0.1746, 0, 0.5623], ["Y", "4i", 0.4906, 0, 0.7711], ["C", "4i", 0.3359, 0, 0.6712], ["N", "2a", 0, 0, 0], ["S", "2c", 0, 0, 0.5], ["S", "4i", 0.3341, 0, 0.1663]], "relaxed_in": "r²SCAN", "starting_structure": "a calculated one from the Alexandria database"}, "values": {"filled_shells": {"Y 4d": {"electrons_per_atom": 1.7, "centre_eV": -3.29, "lower_mark_eV": -7.1, "upper_mark_eV": -1.2}, "C 2p": {"electrons_per_atom": 3.4, "centre_eV": -1.98, "lower_mark_eV": -2.8, "upper_mark_eV": -1.6}, "N 2p": {"electrons_per_atom": 4.2, "centre_eV": -3.46, "lower_mark_eV": -4.2, "upper_mark_eV": -2.9}, "S 3p": {"electrons_per_atom": 4.7, "centre_eV": -4.68, "lower_mark_eV": -5.7, "upper_mark_eV": -3.3}}, "states_at_the_fermi_level_per_eV_per_atom": 0.16, "mean_states_per_eV_per_atom_in_ranges_from_the_fermi_level": {"−1.5 to 0 eV": 0.079, "−0.3 to 0 eV": 0.14, "0 to 0.3 eV": 0.2, "0 to 1.5 eV": 0.27}, "shares_at_the_fermi_level_percent": {"Y 4d": 83, "C 2p": 6, "S 3p": 6, "N 2p": 2, "the rest": 4}, "states_at_the_fermi_level_per_eV_per_atom_of_its_element": {"Y 4d": 0.26, "C 2p": 0.058, "N 2p": 0.032, "S 3p": 0.035}}, "ground_state": {"method": "r²SCAN", "program": "our DFT code", "energy_above_hull_meV_per_atom": 5, "magnetic_order": "none"}, "notes_on_the_results": {"notes": ["Within 1.5 eV of the Fermi level the density of states, per eV and atom and averaged over about 0.1 eV, is highest (0.37) at the lower end of that range. Within 1.5 eV of the Fermi level it is lowest (0.005) at −1.05 eV."]}, "run_times": {"this_property": ["Our DFT code, r²SCAN single point with density of states (12 atoms, 500 k-points, 2,916-point k-mesh for the density of states): 65 s on 16 vCPUs (AMD EPYC)."]}}